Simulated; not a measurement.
{"formula": "Sc6TcO12", "space_group": "R-3", "property": "refractive index and optical absorption", "method": {"name": "r²SCAN by independent particles, moved to HSE06's gap, without excitons, local fields, phonons or spin–orbit coupling", "program": "dft", "known_error": "We have no test on magnets, and in our tests on 54 other crystals with direct gaps over 1.2 eV, it missed the refractive index measured below the gap by 3% on average."}, "notes": ["The onsets share the error of HSE06's gap. In our one test on a magnet of a 4d or 5d metal HSE06's gap was about 2 eV wider than the measured one, and in 44 magnetic insulators of 3d metals it missed by 0.7 eV on average.", "The remaining notes are on the crystal's structure and ground state.", "r²SCAN can choose the wrong magnetic order, or give one to a crystal that really has none."], "caution": "Some of these results are doubtful; see the notes after them.", "structure": {"cell": {"a": 9.225, "c": 8.712}, "sites": [["Sc", "18f", 0.0338, 0.2499, 0.6401], ["Tc", "3a", 0, 0, 0], ["O", "18f", 0.0253, 0.1859, 0.8813], ["O", "18f", 0.0249, 0.2173, 0.3949]], "relaxed_in": "r²SCAN", "starting_structure": "a calculated one from the Alexandria database"}, "values": {"refractive_index_at_long_wavelengths": 2.29, "electronic_permittivity": 5.23, "refractive_index_at_589_nm": 2.38, "refractive_index_at_589_nm_by_polarisation": {"across c": 2.38, "along c": 2.37}, "birefringence_at_long_wavelengths": 0.038, "birefringence_at_589_nm": 0.018, "abbe_number": null, "onset_of_direct_absorption_at_1_per_μm_eV": 1.8, "onset_above_band_gap_eV": 0.03, "onset_of_direct_absorption_at_10_per_μm_eV": 3.26, "direct_absorption_at_589_nm_per_μm": 0, "efficiency_of_an_ideal_solar_cell_0.5_μm_thick_by_direct_absorption_percent": 9.8}, "ground_state": {"method": "r²SCAN", "program": "dft", "energy_above_hull_meV_per_atom": 14, "magnetic_order": "antiferromagnetic", "kind_of_order_is_decided_in_this_method": false}, "notes_on_the_results": {"notes": ["Every transition is moved up by 1.28 eV, which makes the least direct gap 1.80 eV, as in HSE06. The band gap in HSE06 is 1.77 eV, and without phonons nothing is absorbed between the two.", "The transition across r²SCAN's least direct gap is forbidden or nearly so: its Kane energy 2|p|²/m is under 0.01 eV. No transition at that point up to 3.0 eV higher has a mean Kane energy of 1 eV.", "Up to 9 eV, the mean ε₂, smoothed by 0.1 eV, has peaks of 4.9 at 3.8 eV and 7.1 at 8.1 eV.", "The mean index rises by 0.2092 from 656 to 486 nm, for an Abbe number of 6.6, which doesn't count, since the crystal absorbs at or near those wavelengths.", "Sunlight (AM1.5G) offers 20.5 mA/cm² above the band gap of 1.77 eV, of which a film 500 nm thick on a mirror, with no reflection at its front, absorbs 7.4. With only the radiative loss of a perfect absorber with that gap, a film's efficiency would be 9.8%. That is as uncertain as the absorption near the edge.", "The shift exceeds the gap that it corrects, so the strength of the absorption near the edge is uncertain. Where that absorption is strong, the index is uncertain too, even at long wavelengths. In a magnet one shift for all transitions is crude, and those within an ion's own shell, which colour many such crystals, are missing.", "HSE06 can hold up moments and open a false gap in a compound of a 4d or 5d metal that is really a metal, as many ruthenates and molybdates are.", "The remaining notes are on the crystal's structure and ground state.", "The magnetic order is undecided, since the lowest states are too close to rank with confidence.", "The gap depends on the order: in r²SCAN and on the same k-points, another state, with a net moment of 1.0 μB per formula unit, has a gap that is 0.17 eV narrower.", "Without a U, the gap in r²SCAN of a compound with moments on an open d shell can be several times too narrow."]}, "run_times": {"this_property": ["HSE06 single point with band energies (38 atoms, 3×3×3 k-mesh, bands at 5 k-points, spin-polarised): 68 s on 32 vCPUs (Intel Xeon).", "r²SCAN single point with independent-particle optics (38 atoms, 80 k-points, 322 bands, k·p interpolation between the k-points, spin-polarised): 1.9 min on 16 vCPUs (Intel Xeon).", "r²SCAN single point with independent-particle optics (38 atoms, 80 k-points, 1 k-point for the optics, 117 empty bands, spin-polarised): 49 s on 16 vCPUs (Intel Xeon).", "Together these used 79 vCPU-minutes."]}}